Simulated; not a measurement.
{"material": "PtSe₂ on MoS₂", "family": "stacked monolayers of transition-metal dichalcogenides", "design": {"first": "MoS2", "second": "PtSe2"}, "what": "The band offsets of one monolayer on another. The barrier for an electron is the second sheet's conduction edge less the first's, and for a hole the first's valence edge less the second's. Where a sheet's two faces are of different elements, the one named last faces the other sheet. A polar sheet's free structure may be given either way up. No sheet's stability was tested. Structures are Cartesian, in Å.", "method": "Each free sheet is relaxed in r²SCAN+rVV10 within its structure type, after a rough relaxation in PBEsol. Its band edges against the vacuum are HSE06's, with r²SCAN's shift by spin–orbit coupling. A slightly strained common cell, relaxed in r²SCAN+rVV10, adds the dipole that joining makes. It stands for a twisted or incommensurate stack, on which the spacing and binding depend. The sheets' mixing of states and screening of each other are left out, as are excitons, and an alloy is one ordered cell. All is in VASP, without spin polarisation.", "check_against_measurements": {"summary": "Five measured barriers for electrons, all between dichalcogenides of Mo, W or Pt, were missed by 0.07 eV on average, and the difference between two that share a sheet by 0.13 eV, against 0.29 for predicting no change. Three are differences of excitons' energies that neglect their binding, so are probably too small (Baranowski 2017, Catanzaro 2023, Zhao 2024), one is converted from a valence offset (Li 2021, with Goryca 2019's gaps), and the only one from tunnelling spectra was missed by 0.26 eV (Zhang 2025). No polar sheet, no sheet of Zr, Hf or Pd, and no gap or binding energy was checked.", "properties": {"barrier for electrons": {"bar": "missed, with only five measured junctions and four independent changes, where it asks for six of each (their error in a change was 0.13 eV, against 0.29 for predicting none)", "least_change_taken_as_resolved": "0.3 eV"}}, "failed": {"barrier for holes": "an error in a change of 1.12 eV, against a bar of 0.35 and 1.07 for predicting no change, mostly through three doubtful measurements among nine"}}, "caution": "Some of these results are doubtful; see the notes after them.", "first": {"name": "MoS2", "formula": "MoS2", "structure_type": "trigonal prisms, like MoS₂", "edges_against_the_facing_vacuum_eV": {"r2SCAN": {"valence": -6.111, "conduction": -4.344}, "HSE06": {"valence": -6.361, "conduction": -4.207}, "HSE06_with_spin_orbit_shift": {"valence": -6.286, "conduction": -4.212}}, "edges_in_this_cell's_zone": ["K", "K"], "gap_eV": 2.074, "least_direct_gap_eV": 2.074, "vacuum_rise_from_far_to_facing_side_eV": 0.0, "before_relaxing": {"symbols": ["S", "Mo", "S"], "cell": [[3.1571, 0.0, 0.0], [-1.57855, 2.734129, 0.0], [0.0, 0.0, 17.153204]], "positions": [[-0.0, 1.822753, 7.0], [0.0, 0.0, 8.576602], [-0.0, 1.822753, 10.153204]]}, "relaxed": {"symbols": ["S", "Mo", "S"], "cell": [[3.174149, 0.0, 0.0], [-1.587075, 2.748894, 0.0], [0.0, 0.0, 17.111484]], "positions": [[-0.0, 1.832596, 7.0], [-0.0, 0.0, 8.555742], [-0.0, 1.832596, 10.111484]]}}, "second": {"name": "PtSe2", "formula": "PtSe2", "structure_type": "octahedra, like CdI₂", "edges_against_the_facing_vacuum_eV": {"r2SCAN": {"valence": -5.928, "conduction": -4.34}, "HSE06": {"valence": -6.099, "conduction": -4.167}, "HSE06_with_spin_orbit_shift": {"valence": -5.895, "conduction": -4.154}}, "edges_in_this_cell's_zone": ["Γ", "0.49 Å⁻¹ from Γ"], "gap_eV": 1.741, "least_direct_gap_eV": 2.075, "vacuum_rise_from_far_to_facing_side_eV": 0.0, "before_relaxing": {"symbols": ["Se", "Pt", "Se"], "cell": [[3.6608, 0.0, 0.0], [-1.8304, 3.170346, 0.0], [0.0, 0.0, 16.888908]], "positions": [[-0.0, 2.113564, 7.0], [0.0, 0.0, 8.444454], [1.8304, 1.056782, 9.888908]]}, "relaxed": {"symbols": ["Se", "Pt", "Se"], "cell": [[3.688999, 0.0, 0.0], [-1.844499, 3.194767, 0.0], [0.0, 0.0, 16.65252]], "positions": [[-0.0, 2.129845, 7.0], [-0.0, 0.0, 8.32626], [1.844499, 1.064922, 9.65252]]}}, "alignment": "type II, with electrons in MoS₂ and holes in PtSe₂, 1.72 eV apart", "barriers_from_first_into_second_eV": {"electron": 0.026, "hole": -0.359}, "stack": {"principal_strains": [[0.0033, 0.0033], [-0.0032, -0.0032]], "spacing_A": 3.453, "rigid_binding_meV_per_A2": 16.01, "rise_of_second_sheet_by_the_dipole_eV": -0.032, "before_relaxing": {"symbols": ["S", "Mo", "S", "S", "Mo", "S", "S", "Mo", "S", "S", "Mo", "S", "Se", "Pt", "Se", "Se", "Pt", "Se", "Se", "Pt", "Se"], "cell": [[6.368949, 0.0, 0.0], [-3.184475, 5.515672, 0.0], [0.0, 0.0, 23.103004]], "positions": [[0.0, 1.838557, 7.0], [0.0, 0.0, 8.555742], [0.0, 1.838557, 10.111484], [-1.592237, 4.596393, 7.0], [-1.592237, 2.757836, 8.555742], [-1.592237, 4.596393, 10.111484], [3.184475, 1.838557, 7.0], [3.184475, 0.0, 8.555742], [3.184475, 1.838557, 10.111484], [1.592238, 4.596393, 7.0], [1.592237, 2.757836, 8.555742], [1.592238, 4.596393, 10.111484], [2.432983, 0.17, 16.103004], [3.494475, 2.008557, 14.776744], [1.371492, 2.008557, 13.450484], [-0.751492, 2.008557, 16.103004], [0.31, 3.847115, 14.776744], [-1.812983, 3.847115, 13.450484], [2.432983, 3.847114, 16.103004], [0.31, 0.17, 14.776744], [4.555967, 0.17, 13.450484]]}, "relaxed": {"symbols": ["S", "Mo", "S", "S", "Mo", "S", "S", "Mo", "S", "S", "Mo", "S", "Se", "Pt", "Se", "Se", "Pt", "Se", "Se", "Pt", "Se"], "cell": [[6.368949, 0.0, 0.0], [-3.184475, 5.515672, 0.0], [0.0, 0.0, 23.224527]], "positions": [[-0.000426, 1.83852, 7.00083], [-0.000458, 0.000243, 8.553134], [-0.002328, 1.838953, 10.107786], [-1.592076, 4.596894, 7.0], [-1.592356, 2.758451, 8.55352], [-1.590911, 4.599808, 10.102263], [3.184636, 1.838626, 7.001337], [3.185337, 0.000482, 8.553119], [3.185238, 1.839153, 10.110172], [1.592555, 4.596441, 7.000469], [1.592085, 2.756859, 8.553507], [1.592683, 4.592435, 10.105557], [2.432382, 0.168967, 16.224527], [3.494809, 2.008311, 14.893444], [1.374421, 2.009069, 13.558047], [-0.750749, 2.008479, 16.224164], [0.310379, 3.846627, 14.890248], [-1.815007, 3.842007, 13.562141], [2.432589, 3.847843, 16.224402], [0.310264, 0.170175, 14.889324], [4.553783, 0.174142, 13.559347]]}}, "notes_on_the_results": {"warnings": ["One barrier is too near zero for this method to settle the type of alignment."]}, "run_times": ["r²SCAN+rVV10 relaxation of a free sheet in VASP, on 10×10 k-points (3 atoms): 214 s on 16 vCPUs (AMD EPYC).", "r²SCAN and HSE06 bands of a free sheet in VASP, on 18×18 k-points (3 atoms): 207 s on 16 vCPUs (AMD EPYC).", "r²SCAN bands of a free sheet with spin–orbit coupling in VASP, on 36×36 k-points (3 atoms): 238 s on 16 vCPUs (AMD EPYC).", "r²SCAN+rVV10 relaxation of a free sheet in VASP, on 9×9 k-points (3 atoms): 258 s on 16 vCPUs (Intel Xeon).", "r²SCAN and HSE06 bands of a free sheet in VASP, on 12×12 k-points (3 atoms): 101 s on 16 vCPUs (AMD EPYC).", "r²SCAN bands of a free sheet with spin–orbit coupling in VASP, on 24×24 k-points (3 atoms): 111 s on 16 vCPUs (AMD EPYC).", "r²SCAN+rVV10 search for the stack's spacing in VASP, on 4×4 k-points (21 atoms): 433 s on 16 vCPUs (AMD EPYC).", "r²SCAN+rVV10 relaxation of the stack in VASP, on 4×4 k-points (21 atoms): 847 s on 16 vCPUs (AMD EPYC).", "r²SCAN+rVV10 energy and dipole of the stack in VASP, on 4×4 k-points (21 atoms): 278 s on 16 vCPUs (Intel Xeon).", "r²SCAN+rVV10 energy and dipole of the stack's lower sheet in VASP, on 4×4 k-points (12 atoms): 615 s on 16 vCPUs (AMD EPYC).", "r²SCAN+rVV10 energy and dipole of the stack's upper sheet in VASP, on 4×4 k-points (9 atoms): 161 s on 16 vCPUs (Intel Xeon)."]}